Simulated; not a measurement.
{"fragment": "CH3", "formula": "CH3", "covered_by": "Al(CH3)*, 3 in the cell, or 3.2 a nm²", "face": "NiAl(110)", "about": "Part of a network of reactions for the thermal atomic layer deposition of NiAl on itself. The slab was cut from the crystal at rev-vdW-DF2's lattice (a = 2.881 Å), and is 6.2 Å thick, with its lowest 50% of atoms held and Al and Ni outermost. In rev-vdW-DF2 it had the lowest surface energy of 8 endings of 5 low-index faces that aren't polar, each in its smallest cell, at chemical potentials midway between those of the film's equilibria with its two neighbouring solids. In rev-vdW-DF2's tests of this slab with Cl, CO and an adatom, a finer k-mesh than the energies' moved an energy of adsorption by up to 0.02 eV (1.2%), a wider cell (where the site was the same) by 0.01 eV (1.1%), and more held layers by 0.04 eV (2.9%), where the percentages are of those energies' mean size.", "method": "Plane-wave PAW DFT in our DFT code. rev-vdW-DF2 made the structures and vibrations, from starts that learned potentials proposed, and r²SCAN+rVV10, optB88-vdW and RPBE are single points on those structures. optB88-vdW is close kin to rev-vdW-DF2, so their agreement shows little. RPBE has no dispersion, so it binds large fragments too weakly, to the slab and to each other. A star marks what is adsorbed. Energies are electronic, with no zero-point energy unless they say so. PET-MAD ran with D3 dispersion. The slab is Al32Ni32, with its lowest 32 atoms held, in a cell of 0.94 nm² by 22.5 Å, with a dipole correction. Its k-mesh is 2×2 shifted for structures and 3×3 for energies, which are extrapolated from a Gaussian smearing of 0.2 eV. Each energy had a search for lower electronic states. rev-vdW-DF2's also tested for a magnet, and the other methods have spin only where it found one. In a bond or a structure the slab's atoms are marked (s) and the layer's (l), and z is from the slab's highest atom under the layer alone. Atoms count as bonded within 1.22 times the sum of their covalent radii plus 0.1 Å, and hollows of different stacking aren't told apart. Wavenumbers are with the slab held still, so by the reduced mass the stretch of a bond to one of its atoms is too low, by up to about half where that atom is much the lighter. The layer is held still too, so the stretch of a heavy atom's bond to one of its light atoms can be several times too low. The layer's copies are spectators, and whatever the equation names is added to them. Every structure has that same count, which stay whole on the slab but are arranged anew, and its energy is taken against the layer alone, as its own search arranged it, which needn't be the lowest way. What is added can squeeze the spectators into the rest of a small cell, which can cost more than on a wide face at this coverage. Only a metal atom that is added, bare or in a complex, may bond to spectators, and not if one of its ligands is their like. Any other bond to one counts as another species, and so as another step. Whether such a layer would form, or last at a process's temperature, isn't tested here.", "the_layer_alone_in_rev-vdW-DF2": {"copies_by_their_bonds": {"Al to 2 Al and 2 Ni": 3}}, "known_errors": ["Against 9 binding energies of H, O and small molecules on Ru, Rh and Ir, derived from measurements, the mean absolute error was 0.33 eV (29% of the mean size) in rev-vdW-DF2, 0.49 (43%) in r²SCAN+rVV10, 0.33 (29%) in optB88-vdW and 0.29 (25%) in RPBE. In rev-vdW-DF2, all of them were too strong. RPBE's error is mostly that of NH₃ and two alkanes, which it binds too weakly or not at all. In rev-vdW-DF2, 7 differences between them of over 0.2 eV (0.61 on average) were 25% off, and 100% had the right sign. So rev-vdW-DF2 missed our pass mark (0.2 eV and 25%, with differences under 50% off and 85% right in sign). Trends between faces are barely tested. No measured case had a halogen, a precursor or a large ligand, or was on Mo or a compound.", "That check is of clean faces. Among spectators only two values were checked, water's binding among O on Ru and CO's barrier to burning among O on Rh (with 0.44 of a layer, against the measured 0.5), and the mean absolute error was 0.18 eV (20% of the mean size) in rev-vdW-DF2, 0.33 (37%) in r²SCAN+rVV10, 0.18 (21%) in optB88-vdW and 0.27 (30%) in RPBE. These are too few for a pass.", "A lower arrangement may exist. A fragment that is no step's reactant has seldom had such a start.", "Of 161 random states and tops on covered faces, a search twice as long from another seed found one lower by over 0.1 eV for 29 (18%), by 1.12 eV at most, and only a higher one for 25. It found one for 1 of the 2 that had none.", "In 14 random cases with no spin in the narrower cells, VASP's r²SCAN+rVV10 gave the saddles' heights over their two ends within 0.008 eV of this program's on average (1.0% of their mean size), and 0.04 eV at worst."], "search": "The learned potential PET-MAD relaxed 72 starts, and then 32 changes to the lowest. Some were set aside, as a spectator broke up (9 starts). Another learned potential relaxed the lowest again. DFT relaxed 5 of the proposed structures.", "reaction": "CH3(g) → CH3*", "its_energy_eV": {"covered": {"rev-vdW-DF2": -1.69, "r²SCAN+rVV10": -1.62, "optB88-vdW": -1.66, "RPBE": -1.14, "range": "0.55 eV, 36% of their mean size (0.07 eV without RPBE)", "signs": "agree"}, "clean": {"rev-vdW-DF2": -1.69, "r²SCAN+rVV10": -1.69, "optB88-vdW": -1.59, "RPBE": -1.12}}, "rise_from_the_clean_face_eV": {"rev-vdW-DF2": -0.01, "r²SCAN+rVV10": 0.07, "optB88-vdW": -0.07, "RPBE": -0.02, "range": "0.14 eV, of values near zero (0.14 eV without RPBE)", "signs": "differ"}, "in_rev-vdW-DF2": {"bonded": "C to 1 Al and 1 Ni", "bonded_on_the_clean_face": "C to 1 Al and 2 Ni", "bonds_to_the_slab_Å": {"C1–Al(s)": [2.1], "C1–Ni(s)": [2.3]}, "own_bonds_Å": {"C1–H2": 1.1, "C1–H3": 1.1, "C1–H4": 1.12}, "bader_charge_e": -0.64, "bader_charges_e": {"C1": -0.67, "H2": 0.01, "H3": 0.01, "H4": 0.0}, "work_function_eV": {"the_layer_alone": 4.27, "with_it": 4.16}, "wavenumbers_cm-1": "108 175 263 365 520 627 1157 1323 1390 2766 2932 2998", "to_the_nearest_spectators_Å": ["C1–Al(l) 4.45", "H4–Al(l) 4.48", "H4–Al(l) 4.54"], "structure_Å": "C1 0.00 0.00 1.74; H2 -0.26 -0.96 2.20; H3 -0.42 0.83 2.34; H4 1.11 0.09 1.84; Al(s) -1.18 0.18 0.01; Ni(s) 1.29 0.20 -0.15; Al(l) -4.37 -0.84 1.74; Al(l) 3.76 -3.52 1.73; Al(l) 3.82 3.74 1.68"}, "run_times": ["a search for a fragment's layers with the learned potential PET-MAD (119 atoms): 1,716 s on 16 vCPUs (AMD EPYC).", "anneals by molecular dynamics, and relaxations with a learned potential, and not DFT (79 atoms): 144 s on one shared H100.", "relaxations with a learned potential, and not DFT, 2 runs (79 to 83 atoms): 1 to 2 s each on one shared H100.", "rev-vdW-DF2 relaxation of a slab in our DFT code, 9 runs (79 to 83 atoms): 93 to 213 s each on 16 vCPUs (AMD EPYC, Intel Xeon).", "rev-vdW-DF2 single point on a slab in our DFT code, with a search for lower electronic states, 5 runs (79 to 83 atoms): 42 to 229 s each on 16 vCPUs (AMD EPYC, Intel Xeon).", "a search for a fragment's poses with the learned potential PET-MAD (68 atoms): 103 s on 16 vCPUs (AMD EPYC).", "a search for a fragment's poses among spectators with the learned potential PET-MAD (83 atoms): 374 s on 16 vCPUs (Intel Xeon).", "r²SCAN+rVV10 single point on a slab in our DFT code, with a search for lower electronic states, 2 runs (79 to 83 atoms): 92 to 275 s each on 16 vCPUs (AMD EPYC, Intel Xeon).", "optB88-vdW single point on a slab in our DFT code, with a search for lower electronic states, 2 runs (79 to 83 atoms): 29 to 58 s each on 16 vCPUs (AMD EPYC, Intel Xeon).", "RPBE single point on a slab in our DFT code, with a search for lower electronic states, 2 runs (79 to 83 atoms): 28 to 62 s each on 16 vCPUs (AMD EPYC, Intel Xeon).", "rev-vdW-DF2 force constants of an adsorbate by finite differences in our DFT code (83 atoms): 222 s on 16 vCPUs (AMD EPYC)."]}